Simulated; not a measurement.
{"series": "Ions by the loss of Br from MBr(CO)4, in the gas", "what_changes": "the central atom, M", "about": "These values are gathered from the members' own records, and the series may have further members that aren't given here. A pair of members is compared in the methods that have both. The methods disagree on it if two put it in opposite orders, each by more than any stated margin, and it's otherwise too close to tell if one is within that margin. Signs are counted likewise. A percentage is null where the mean size is within the margin. Agreement between methods doesn't show that they're right.", "quantities": [{"quantity": "the threshold at 0 K of dissociative attachment, with the electron on what is lost, in eV", "methods_and_checks": ["A threshold is the least energy that an electron has to bring for the parts at rest, with no barrier or resonance calculated, and a negative one means that the step gives out energy. Single points in PySCF, in a triple-zeta basis with diffuse functions (quadruple zeta for CCSD(T)), on ωB97X-D3(BJ) structures, with a shared spin–orbit shift and, unless the value is vertical, zero-point energy. A member may never have been made. Each ion has the lowest form that any start reached. Other isomers weren't searched for, and may lie lower. Thresholds of attachment aren't checked against measurements."], "members": [{"member": "e⁻ + MoBr(CO)4 → Mo(CO)4 + Br⁻", "ωB97M-V": -0.59, "PBE0-D3(BJ)": -0.72, "r²SCAN-D4": -0.74, "B2GP-PLYP-D3(BJ)": -0.75}, {"member": "e⁻ + MnBr(CO)4 → Mn(CO)4 + Br⁻", "note": "The quartet of Mn(CO)4 lies too close to its doublet to be sure of its spin. In the reference determinant of B2GP-PLYP-D3(BJ), Mn(CO)4 is a mixture of spins (⟨S²⟩ is 1.08, against 0.75 for a pure doublet), which makes B2GP-PLYP-D3(BJ) less sure.", "ωB97M-V": 0.22, "PBE0-D3(BJ)": -0.03, "r²SCAN-D4": 0.01, "B2GP-PLYP-D3(BJ)": 0.25}, {"member": "e⁻ + FeBr(CO)4 → Fe(CO)4 + Br⁻", "note": "The methods disagree on the spin of Fe(CO)4: the singlet is lower in B2GP-PLYP-D3(BJ), by up to 1.11 eV. The relaxed Fe(CO)4 is taken as the triplet in every method. In the reference determinant of B2GP-PLYP-D3(BJ), Fe(CO)4 is a mixture of spins (⟨S²⟩ is 2.44, against 2.00 for a pure triplet), which makes B2GP-PLYP-D3(BJ) less sure.", "ωB97M-V": -0.54, "PBE0-D3(BJ)": -0.61, "r²SCAN-D4": -0.67, "B2GP-PLYP-D3(BJ)": -0.49}, {"member": "e⁻ + RuBr(CO)4 → Ru(CO)4 + Br⁻", "ωB97M-V": -0.81, "PBE0-D3(BJ)": -0.84, "r²SCAN-D4": -0.86, "B2GP-PLYP-D3(BJ)": -1.02}], "agreement": {"margin": 0.05, "all methods": {"on_each_member's_sign": {"agree": 3, "disagree": 0, "too_close_to_tell": 1}, "on_each_pair's_order": {"agree": 5, "disagree": 0, "too_close_to_tell": 1}}, "PBE0-D3(BJ) against ωB97M-V": {"on_each_member's_sign": {"agree": 3, "disagree": 0, "too_close_to_tell": 1}, "on_each_pair's_order": {"agree": 5, "disagree": 0, "too_close_to_tell": 1}, "mean_difference": -0.12, "mean_absolute_difference_as_percent_of_the_mean_size": 22.2, "mean_absolute_difference_in_changes_between_members_as_percent_of_their_mean_size": 22.9}, "r²SCAN-D4 against ωB97M-V": {"on_each_member's_sign": {"agree": 3, "disagree": 0, "too_close_to_tell": 1}, "on_each_pair's_order": {"agree": 5, "disagree": 0, "too_close_to_tell": 1}, "mean_difference": -0.135, "mean_absolute_difference_as_percent_of_the_mean_size": 25.0, "mean_absolute_difference_in_changes_between_members_as_percent_of_their_mean_size": 15.9}, "B2GP-PLYP-D3(BJ) against ωB97M-V": {"on_each_member's_sign": {"agree": 4, "disagree": 0}, "on_each_pair's_order": {"agree": 5, "disagree": 0, "too_close_to_tell": 1}, "mean_difference": -0.0725, "mean_absolute_difference_as_percent_of_the_mean_size": 20.8, "mean_absolute_difference_in_changes_between_members_as_percent_of_their_mean_size": 30.9}}}, {"quantity": "the threshold at 0 K of dissociative ionisation, in eV", "methods_and_checks": ["A threshold is the least energy that an electron has to bring for the parts at rest, with no barrier or resonance calculated, and a negative one means that the step gives out energy. Single points in PySCF, in a triple-zeta basis with diffuse functions (quadruple zeta for CCSD(T)), on ωB97X-D3(BJ) structures, with a shared spin–orbit shift and, unless the value is vertical, zero-point energy. A member may never have been made. Each ion has the lowest form that any start reached. Other isomers weren't searched for, and may lie lower. The check that follows covers only the members that are marked as within it. On 16 measured thresholds of dissociative ionisation (of halomethanes, three hydrides and three carbonyls), ωB97M-V is off by a mean of 0.25 eV (2.1%), which passes the limit of 3% that was set beforehand, as do its trends."], "members": [{"member": "e⁻ + MnBr(CO)4 → Mn(CO)4⁺ + Br + 2 e⁻", "note": "The methods disagree on the spin of Mn(CO)4⁺: the triplet is lower in r²SCAN-D4 and B2GP-PLYP-D3(BJ), by up to 0.14 eV. The relaxed Mn(CO)4⁺ is taken as the quintet in every method. The methods disagree on the spin of Mn(CO)4⁺: the singlet is lower in r²SCAN-D4, by up to 0.07 eV. The relaxed Mn(CO)4⁺ is taken as the quintet in every method. Its own record has more doubts.", "ωB97M-V": 9.91, "PBE0-D3(BJ)": 10.3, "r²SCAN-D4": 11.25, "B2GP-PLYP-D3(BJ)": 11.23}, {"member": "e⁻ + FeBr(CO)4 → Fe(CO)4⁺ + Br + 2 e⁻", "note": "The methods disagree on the spin of Fe(CO)4⁺: the quartet is lower in ωB97M-V, by up to 0.05 eV. The relaxed Fe(CO)4⁺ is taken as the doublet in every method.", "ωB97M-V": 9.65, "PBE0-D3(BJ)": 9.94, "r²SCAN-D4": 10.4, "B2GP-PLYP-D3(BJ)": 10.3}, {"member": "e⁻ + RuBr(CO)4 → Ru(CO)4⁺ + Br + 2 e⁻", "note": "ωB97M-V lies 0.34 eV outside the other functionals' range for this value, so the main value is unsure. In smaller compounds of transition metals where it did so, CCSD(T) usually lay towards the others.", "ωB97M-V": 9.56, "PBE0-D3(BJ)": 9.9, "r²SCAN-D4": 10.18, "B2GP-PLYP-D3(BJ)": 10.0}], "agreement": {"margin": 0.05, "all methods": {"on_each_member's_sign": {"agree": 3, "disagree": 0}, "on_each_pair's_order": {"agree": 2, "disagree": 0, "too_close_to_tell": 1}}, "PBE0-D3(BJ) against ωB97M-V": {"on_each_member's_sign": {"agree": 3, "disagree": 0}, "on_each_pair's_order": {"agree": 2, "disagree": 0, "too_close_to_tell": 1}, "mean_difference": 0.34, "mean_absolute_difference_as_percent_of_the_mean_size": 3.5, "mean_absolute_difference_in_changes_between_members_as_percent_of_their_mean_size": 28.6}, "r²SCAN-D4 against ωB97M-V": {"on_each_member's_sign": {"agree": 3, "disagree": 0}, "on_each_pair's_order": {"agree": 3, "disagree": 0}, "mean_difference": 0.903, "mean_absolute_difference_as_percent_of_the_mean_size": 9.3, "mean_absolute_difference_in_changes_between_members_as_percent_of_their_mean_size": 205.7}, "B2GP-PLYP-D3(BJ) against ωB97M-V": {"on_each_member's_sign": {"agree": 3, "disagree": 0}, "on_each_pair's_order": {"agree": 3, "disagree": 0}, "mean_difference": 0.803, "mean_absolute_difference_as_percent_of_the_mean_size": 8.3, "mean_absolute_difference_in_changes_between_members_as_percent_of_their_mean_size": 251.4}}}, {"quantity": "the threshold at 0 K of dissociative attachment, with the electron on what remains, in eV", "methods_and_checks": ["A threshold is the least energy that an electron has to bring for the parts at rest, with no barrier or resonance calculated, and a negative one means that the step gives out energy. Single points in PySCF, in a triple-zeta basis with diffuse functions (quadruple zeta for CCSD(T)), on ωB97X-D3(BJ) structures, with a shared spin–orbit shift and, unless the value is vertical, zero-point energy. A member may never have been made. Each ion has the lowest form that any start reached. Other isomers weren't searched for, and may lie lower. Thresholds of attachment aren't checked against measurements."], "members": [{"member": "e⁻ + MnBr(CO)4 → Mn(CO)4⁻ + Br", "note": "ωB97M-V lies 0.42 eV outside the other functionals' range for this value, so the main value is unsure. In smaller compounds of transition metals where it did so, CCSD(T) usually lay towards the others. The double hybrid lies 0.89 eV outside the other functionals' range for this value. Either side may be wrong, as where one determinant describes a species badly.", "ωB97M-V": 1.49, "PBE0-D3(BJ)": 1.07, "r²SCAN-D4": 0.83, "B2GP-PLYP-D3(BJ)": -0.06}, {"member": "e⁻ + FeBr(CO)4 → Fe(CO)4⁻ + Br", "note": "In the reference determinant of B2GP-PLYP-D3(BJ), Fe(CO)4⁻ is a mixture of spins (⟨S²⟩ is 1.73, against 0.75 for a pure doublet), which makes B2GP-PLYP-D3(BJ) less sure.", "ωB97M-V": 0.77, "PBE0-D3(BJ)": 0.47, "r²SCAN-D4": 0.08, "B2GP-PLYP-D3(BJ)": 0.67}, {"member": "e⁻ + RuBr(CO)4 → Ru(CO)4⁻ + Br", "ωB97M-V": 0.72, "PBE0-D3(BJ)": 0.5, "r²SCAN-D4": 0.35, "B2GP-PLYP-D3(BJ)": 0.25}], "agreement": {"margin": 0.05, "all methods": {"on_each_member's_sign": {"agree": 2, "disagree": 1}, "on_each_pair's_order": {"agree": 0, "disagree": 3}}, "PBE0-D3(BJ) against ωB97M-V": {"on_each_member's_sign": {"agree": 3, "disagree": 0}, "on_each_pair's_order": {"agree": 2, "disagree": 0, "too_close_to_tell": 1}, "mean_difference": -0.313, "mean_absolute_difference_as_percent_of_the_mean_size": 31.5, "mean_absolute_difference_in_changes_between_members_as_percent_of_their_mean_size": 26.0}, "r²SCAN-D4 against ωB97M-V": {"on_each_member's_sign": {"agree": 3, "disagree": 0}, "on_each_pair's_order": {"agree": 2, "disagree": 0, "too_close_to_tell": 1}, "mean_difference": -0.573, "mean_absolute_difference_as_percent_of_the_mean_size": 57.7, "mean_absolute_difference_in_changes_between_members_as_percent_of_their_mean_size": 41.6}, "B2GP-PLYP-D3(BJ) against ωB97M-V": {"on_each_member's_sign": {"agree": 2, "disagree": 1}, "on_each_pair's_order": {"agree": 0, "disagree": 2, "too_close_to_tell": 1}, "mean_difference": -0.707, "mean_absolute_difference_as_percent_of_the_mean_size": 71.1, "mean_absolute_difference_in_changes_between_members_as_percent_of_their_mean_size": 188.3}}}]}